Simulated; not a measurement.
{"formula": "Ti2FeNiIr2Al2", "space_group": "P-4m2", "property": "electric field gradients and quadrupole couplings", "method": {"name": "r²SCAN", "program": "our DFT code", "known_error": "These runs use our DFT code's usual PAW data, as the ground state did."}, "notes": ["The gradients are for atoms at rest. Vzz is the tensor's principal value of largest size. A coupling is the size of eQVzz/h, for the isotope's tabulated quadrupole moment Q (Stone, IAEA, INDC(NDS)-0833, 2021). A site's number counts its element's sites in the structure's order.", "Spin–orbit coupling is left out, which can move the gradients at and beside Ir. In our tests it moved some heavy elements' by next to nothing, and Bi's in Bi₂Se₃ by over half.", "The gradients are those of the magnetic state, whose order, uneven filling of the orbitals or slight distortion can give a site a gradient or an asymmetry that the structure's symmetry forbids. Where it makes a site's atoms differ, the largest is given. An NQR line leaves out the hyperfine field of that order, which would split it.", "The remaining notes are on the crystal's structure and ground state.", "r²SCAN can give a metal moments that are too large, or that the real one lacks, and can choose the wrong order."], "caution": "Some of these results are doubtful; see the notes after them.", "structure": {"cell": {"a": 4.251, "c": 5.94}, "sites": [["Ti", "2g", 0, 0.5, 0.2454], ["Fe", "1a", 0, 0, 0], ["Ni", "1c", 0.5, 0.5, 0.5], ["Ir", "1b", 0.5, 0.5, 0], ["Ir", "1d", 0, 0, 0.5], ["Al", "2g", 0, 0.5, 0.7497]], "relaxed_in": "r²SCAN", "starting_structure": "a calculated one from the Open Quantum Materials Database"}, "values": {"sites": {"Ti": {"Vzz_1e21_V_per_m2": 0.65, "asymmetry": 0.9, "isotope": "49Ti", "quadrupole_coupling_size_MHz": 3.9, "highest_NQR_line_MHz": 0.762}, "Fe": {"Vzz_1e21_V_per_m2": 0.94, "asymmetry": 0.0}, "Ni": {"Vzz_1e21_V_per_m2": 0.07, "asymmetry": 0.0, "isotope": "61Ni", "quadrupole_coupling_size_MHz": 0.266, "highest_NQR_line_MHz": 0.133}, "Ir1": {"Vzz_1e21_V_per_m2": 8.55, "asymmetry": 0.0, "Vzz_axis": "along c", "isotope": "191Ir", "quadrupole_coupling_size_MHz": 169, "highest_NQR_line_MHz": 84.3}, "Ir2": {"Vzz_1e21_V_per_m2": -8.81, "asymmetry": 0.0, "Vzz_axis": "along c", "isotope": "191Ir", "quadrupole_coupling_size_MHz": 174, "highest_NQR_line_MHz": 86.9}, "Al": {"Vzz_1e21_V_per_m2": 0.33, "asymmetry": 0.88, "isotope": "27Al", "quadrupole_coupling_size_MHz": 1.15, "highest_NQR_line_MHz": 0.311}}}, "ground_state": {"method": "r²SCAN", "program": "our DFT code", "energy_above_hull_meV_per_atom": 0, "magnetic_order": "antiferromagnetic"}, "notes_on_the_results": {"notes": ["By Löwdin's projections in our DFT code, Ir1's d orbitals hold 8.07 electrons, and dxy + dx²−y² − (dxz + dyz)/2 − dz² is −0.02, with z along the axis of Vzz; Ir2's d orbitals hold 8.11 electrons, and dxy + dx²−y² − (dxz + dyz)/2 − dz² is +0.04, with z along the axis of Vzz. These counts move charge from anions to cations, so they compare only between sites with like neighbours, and to about 0.03 electron. A positive imbalance makes Vzz more positive, but uneven p orbitals, which aren't counted, often outweigh it.", "The gradient at Ir1 and Ir2 is less sure than the known error says.", "The gradient at Ni is less sure than the known error says. In our repeats of gradients over 0.3 × 10²¹ V/m² that passed our other checks, our DFT code's and VASP's sizes differed by over a quarter at 17 of 48 sites of Ni, against 4% of the sites of most other elements.", "At Ti, Fe, Ni and Al, a coarser mesh of k-points may change the gradient by up to a quarter, or by 0.04 × 10²¹ V/m² where it is small.", "Where the asymmetry is near 1, Vzz's sign and axis say little."]}, "run_times": {"this_property": ["Our DFT code, r²SCAN single point with electric field gradients (16 atoms, 864 k-points, spin-polarised): 3.3 min on 16 vCPUs (Intel Xeon).", "Our DFT code, r²SCAN single point with electric field gradients on a coarser k-mesh as a check (16 atoms, 432 k-points, spin-polarised): 1.9 min on 4 vCPUs (Intel Xeon).", "Our DFT code, r²SCAN single point (16 atoms, 432 k-points, spin-polarised): 78 s on 16 vCPUs (AMD EPYC).", "Together these used 81 vCPU-minutes."]}}